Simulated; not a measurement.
{"formula": "PtGeSe3", "space_group": "C2/m", "property": "Seebeck coefficient against doping and temperature", "of": {"carriers": "holes"}, "method": {"name": "Boltzmann equation at a constant relaxation time, on HSE06's bands with spin–orbit coupling, as our own script fitted them to its levels and r²SCAN's", "program": "The DFT code and BoltzTraP2 26.3.1", "known_error": "In our tests on 16 doped crystals with gaps under 1 eV in r²SCAN, it missed 66 measured coefficients by 20 μV/K in the median, and nine in ten by under 70. Our checks add no k-points between the lines that a note describes, so a value can occasionally be off by several times what they show, above all where many bands cross near an edge, as in a supercell."}, "notes": ["Each mass is that of one parabolic band with as many holes and the same conductivity or Seebeck coefficient.", "The values without an axis are for grains of all orientations side by side. In so low a symmetry the axes are the conductivity's principal ones, which are found anew at each doping and temperature.", "While one sign of carrier conducts, the coefficient depends on how the relaxation time changes with energy, and not on its length. The second set of values has scattering in proportion to the density of states, which in doped crystals missed measurements by more, nearly always falling short, and sometimes had the wrong sign.", "The highest power factor is sought among the dopings of 10¹⁷ to 10²¹ per cm³ that give the coefficient the carriers' own sign, and leave the Fermi level within 0.5 eV of the gap.", "Doping only moves the Fermi level in the static crystal's bands, which is crude at 10²¹ per cm³. Phonon drag and polarons are left out, and whether the crystal can be so doped or so heated isn't calculated."], "caution": "The crystal's structure or ground state is in some doubt; see the notes after the results.", "values": {"net_doping_per_cm3": [1e+18, 1e+19, 1e+20, 1e+21], "seebeck_coefficient_microvolt_per_K": {"300 K": [482, 286, 111, 20], "600 K": [565, 367, 177, 46], "900 K": [615, 418, 225, 77]}, "seebeck_coefficient_with_scattering_by_density_of_states_microvolt_per_K": {"300 K": [442, 247, 80, -30], "600 K": [518, 321, 132, -27], "900 K": [559, 363, 169, -5]}, "seebeck_coefficient_by_axis_microvolt_per_K": {"best conducting": {"300 K": [475, 280, 106, 22], "600 K": [554, 357, 166, 42], "900 K": [600, 402, 208, 65]}, "second": {"300 K": [496, 300, 121, 5], "600 K": [578, 380, 189, 24], "900 K": [626, 428, 233, 52]}, "third": {"300 K": [479, 284, 112, 40], "600 K": [569, 372, 185, 82], "900 K": [634, 438, 249, 124]}}, "conductivity_over_relaxation_time_1e18_per_ohm_m_s": {"300 K": [0.033, 0.33, 3.3, 19], "600 K": [0.031, 0.31, 3.0, 17], "900 K": [0.027, 0.27, 2.5, 15]}, "conductivity_over_relaxation_time_by_axis_1e18_per_ohm_m_s": {"best conducting": {"300 K": [0.053, 0.52, 4.9, 24], "600 K": [0.046, 0.46, 4.3, 21], "900 K": [0.037, 0.37, 3.4, 18]}, "second": {"300 K": [0.028, 0.28, 3.1, 19], "600 K": [0.029, 0.29, 2.9, 18], "900 K": [0.026, 0.26, 2.6, 15]}, "third": {"300 K": [0.02, 0.2, 1.9, 13], "600 K": [0.019, 0.18, 1.8, 13], "900 K": [0.017, 0.17, 1.6, 13]}}, "undoped_seebeck_coefficient_microvolt_per_K": {"600 K": -462, "900 K": -342}, "undoped_seebeck_coefficient_with_scattering_by_density_of_states_microvolt_per_K": {"600 K": -939, "900 K": -637}, "undoped_seebeck_coefficient_by_axis_microvolt_per_K": {"best conducting": {"600 K": -314, "900 K": -207}, "second": {"600 K": -801, "900 K": -549}, "third": {"600 K": -240, "900 K": -275}}, "undoped_conductivity_over_relaxation_time_1e18_per_ohm_m_s": {"600 K": 8.4e-06, "900 K": 0.0011}, "undoped_conductivity_over_relaxation_time_by_axis_1e18_per_ohm_m_s": {"best conducting": {"600 K": 1e-05, "900 K": 0.0013}, "second": {"600 K": 8.7e-06, "900 K": 0.0011}, "third": {"600 K": 6.4e-06, "900 K": 0.00095}}, "undoped_carriers_of_each_sign_per_cm3": {"600 K": 82000000000000.0, "900 K": 1.2e+16}, "fermi_level_below_the_valence_band_top_eV": {"300 K": [-0.08, -0.02, 0.08, 0.33], "600 K": [-0.22, -0.09, 0.05, 0.31], "900 K": [-0.38, -0.2, 0.0, 0.28]}, "conductivity_mass_in_electron_masses": {"300 K": [0.84, 0.84, 0.86, 1.5], "600 K": [0.9, 0.9, 0.94, 1.6], "900 K": [1.1, 1.1, 1.1, 1.8]}, "seebeck_mass_in_electron_masses": {"300 K": [0.91, 0.91, 0.88, 0.68], "600 K": [0.87, 0.87, 0.85, 0.77], "900 K": [0.86, 0.86, 0.86, 0.89]}, "highest_power_factor_over_relaxation_time_1e10_W_per_m_K2_s": {"300 K": 4.2, "600 K": 9.6, "900 K": 14}, "doping_at_that_power_factor_per_cm3": {"300 K": 7e+19, "600 K": 1e+20, "900 K": 2e+20}, "seebeck_coefficient_at_that_power_factor_microvolt_per_K": {"300 K": 139, "600 K": 160, "900 K": 166}, "gap_of_these_bands_eV": 1.34}, "structure": {"cell": {"a": 14.92, "b": 3.645, "c": 9.532, "beta": 107.72}, "sites": [["Pt", "4i", 0.1195, 0, 0.4749], ["Ge", "4i", 0.4169, 0, 0.1936], ["Se", "4i", 0.1289, 0, 0.9721], ["Se", "4i", 0.3189, 0, 0.3513], ["Se", "4i", 0.4155, 0, 0.7042]], "relaxed_in": "r²SCAN+rVV10", "starting_structure": "a calculated one from the Open Quantum Materials Database"}, "ground_state": {"method": "r²SCAN+rVV10", "program": "dft", "energy_above_hull_meV_per_atom": 80, "magnetic_order": "none"}, "notes_on_the_results": {"notes": ["The bands are r²SCAN's, corrected by a fit to HSE06's own levels at 39 k-points. Near the edges the fit misses a point that is left out of it by about 5 meV, on average.", "The bands have a gap of 1.34 eV, against a gap of 0.81 eV in r²SCAN with spin–orbit coupling.", "Within 0.3 eV of their top, the valence bands have maxima at the zone-boundary point k = (0, 0, 0.5) (one valley). Here k is in the reciprocal axes of the conventional cell. Valleys with a barrier of under 15 meV between them count as one. Where two bands cross, the interpolation can make the crossing look like a valley.", "The sums count the calculated bands' states within 1.2 eV of the band edges, with BoltzTraP2's limit on the Fermi function's argument (fd._FD_XMAX) set to 60. For the second set, our script finds the mean squared velocity at each energy in bins of 0.005 meV, on up to eight randomly shifted k-meshes.", "BoltzTraP2 interpolated the bands from 1,082 k-points that symmetry leaves distinct, and misses further points near the edges by about 1 meV. The crystal's lattice planes lie up to 9.1 Å apart, so each k-point near a band edge was put on a line of 16 across the zone, at right angles to those planes. As a check, the sums were repeated with lines of half as many, and with a Fourier series that is smoother from one line to the next, each time with other random shifts. That changes the given tables of Seebeck coefficients and conductivities by 2% or less, with a coefficient's size taken as at least 86 μV/K and at most 500.", "The undoped values hang on the gap, and the coefficient above all on the assumption that electrons and holes have the same relaxation time. At 600 and 900 K they hold only for a perfect crystal, since a real one's defects can outnumber so few carriers. At 300 K so few carriers cross the gap that they aren't given.", "The remaining notes are on the crystal's structure and ground state.", "The crystal's relaxation moved far from the starting structure.", "At its size, the gap in r²SCAN+rVV10 is typically 20 to 40% too narrow, by our tests, and can be under half the real one."]}, "run_times": {"this_property": ["r²SCAN single point, 2 runs (10 atoms): 9 s (60 k-points) and 20 s (180 k-points) on 4 vCPUs (AMD EPYC).", "r²SCAN single point with band energies (10 atoms, 120 k-points, bands at 138 k-points): 13 s on 16 vCPUs (AMD EPYC).", "r²SCAN single point with band energies (10 atoms, 120 k-points, bands at 5 k-points): 15 s on 4 vCPUs (AMD EPYC).", "r²SCAN+SOC single point with band energies, 6 runs (10 atoms, 96 k-points): from 19 s (bands at 9 k-points) to 53 s (bands at 95 k-points) on 16 vCPUs, summing to 3.3 min.", "Gaussian-process model of a hybrid's correction to the bands, 3 runs: 1 s each on 4 vCPUs (AMD EPYC), summing to 3 s.", "HSE06+SOC single point with band energies, 4 runs (10 atoms, 25 k-points, light settings): from 87 s (bands at 9 k-points) to 1.7 min (bands at 6 k-points) on 32 vCPUs (Intel Xeon), summing to 6.3 min.", "r²SCAN+SOC single point with band energies, 10 runs (10 atoms, 96 k-points, bands at 91 k-points): 44 s to 2.4 min each on 16 vCPUs (Intel Xeon), summing to 15 min.", "BoltzTraP2, band interpolation and Boltzmann transport, 3 runs (10 atoms, 8 bands): from 17 s (551 irreducible k-points) to 24 s (1,082 irreducible k-points) on 4 vCPUs (AMD EPYC), summing to 63 s.", "BoltzTraP2, band interpolation and search for valleys (10 atoms, 8 bands, 178 irreducible k-points): 4 s on 4 vCPUs (AMD EPYC).", "Together these used 8.4 vCPU-hours."]}}